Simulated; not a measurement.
{"formula": "Tb3CuSnSe7", "space_group": "P6_3", "property": "elastic stiffness", "method": {"name": "r²SCAN, from the stresses under strains of about 1% with the atoms relaxed, at 0 K", "program": "our DFT code", "known_error": "In our tests of r²SCAN on semiconductors and insulators without moments, the bulk modulus was typically 6% from the measured one (167 crystals), and the shear modulus 4%, mostly too high (57)."}, "notes": ["The constants are the independent ones, in Voigt's notation, with x along a and y in the plane of a and b.", "The first three moduli are a polycrystal's, as Hill's means of Reuss's and Voigt's bounds, and they give the sound speeds and the Debye temperature. The hydrostatic bulk modulus is a single crystal's, in the limit of zero pressure. The minimum conductivity is Cahill's estimate of what vibrations alone would carry in the same solid fully disordered, at high temperature, and isn't the crystal's.", "An elastically stable crystal can still have unstable vibrations.", "With 4f held in the core, any softening from those electrons' order or their response to a strain is left out. In our tests on 19 such crystals of trivalent lanthanides, eight of them elements, the bulk modulus was typically 4% from the measured one.", "The values leave out spin–orbit coupling.", "The remaining notes are on the crystal's structure and ground state.", "Tb is calculated as trivalent, with its 4f electrons held in the core, so their moment and levels are left out. Its PAW file is pslibrary's, regenerated with an added f projector that was set by agreement with VASP.", "r²SCAN puts Cu's and Ag's filled d levels too high, so such a compound's gap is typically 0.6 to 1.1 eV too narrow, and can close.", "The ground state's values with spin–orbit coupling are our DFT code's without it, plus the changes that VASP finds in r²SCAN, since our DFT code can't add it with our PAW files that hold 4f electrons in the core."], "structure": {"cell": {"a": 10.215, "c": 6.502}, "sites": [["Tb", "6c", 0.1535, 0.3583, 0], ["Cu", "2a", 0, 0, 0.3976], ["Sn", "2b", "1/3", "2/3", 0.5716], ["Se", "2b", "1/3", "2/3", 0.1836], ["Se", "6c", 0.08, 0.559, 0.7509], ["Se", "6c", 0.1172, 0.2628, 0.4241]], "relaxed_in": "r²SCAN", "starting_structure": "a calculated one from the Materials Project"}, "values": {"bulk_modulus_GPa": 54.8, "shear_modulus_GPa": 25.1, "young_modulus_GPa": 65.3, "poisson_ratio": 0.3, "elastically_stable": true, "elastic_constants_GPa": {"C11": 99.0, "C12": 38.8, "C13": 41.1, "C33": 63.6, "C44": 26.1}, "density_g_per_cm3": 6.85, "hydrostatic_bulk_modulus_GPa": 53.6, "bulk_modulus_bounds_GPa": [53.6, 56.0], "shear_modulus_bounds_GPa": [24.3, 25.8], "universal_anisotropy_index": 0.35, "bulk_over_shear_modulus": 2.18, "young_moduli_along_x_y_z_GPa": [70.4, 70.4, 39.1], "linear_compressibilities_along_x_y_z_per_TPa": [4.18, 4.18, 10.3], "longitudinal_sound_speed_km_per_s": 3.59, "transverse_sound_speed_km_per_s": 1.91, "mean_sound_speed_km_per_s": 2.14, "debye_temperature_K": 219, "minimum_lattice_thermal_conductivity_W_per_m_K": 0.49}, "measured": ["Measured: density 7.0319 g/cm³ (hexagonal, calculated from lattice parameters)."], "ground_state": {"method": "r²SCAN", "program": "our DFT code", "energy_above_hull_meV_per_atom": 17, "magnetic_order_without_4f_moments": "none"}, "run_times": {"this_property": ["Our DFT code, r²SCAN relaxation in a fixed cell for the elastic constants, 5 runs (24 atoms, 45 k-points): from 45 s to 4.6 min (both of those: 5 steps) on 16 vCPUs, summing to 11 min."]}}